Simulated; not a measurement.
{"material": "amorphous SiO₂/largely crystalline HfO₂ with an oxide layer of 50% Bi and 50% Sc, at 3.6×10¹⁴ cations/cm²", "family": "thinner and thicker dipole layers between amorphous silica and largely crystalline hafnia", "design": {"dopant": "Sc", "codopant": "Bi", "share": 50, "cations": 4}, "added_cations_1e14_per_cm2": {"Bi": 1.81, "Sc": 1.81}, "method": "Learned potentials made this structure. NEP89 quenched the two films, and PET-MAD relaxed them, and then, with every mass set to 25 u, melted the middle of the stack at 5000 K, held it at 3200 K for 4.5 ps, cooled it to 1400 K in 9 ps and then to 100 K, and relaxed it. r²SCAN at 500 eV (PAW, Γ point, dipole correction) then relaxed it for up to 12 steps, towards 0.12 eV/Å. Atoms tagged 0 stayed where the potentials put them, and those tagged 2 moved as one body. The undoped stacks' and crystalline oxides' values were calculated beforehand in the DFT code, with the same PAW files. A threshold shift is the vacuum step of a blank, which is the same stack with a layer of HfO₂, less this stack's. The blank's layer has as many cations as this one. What HSE06 adds to the blank is taken from a blank with eight. No cell was tested for whether bonds still join the silica to the hafnia.", "check_against_measurements": "At this dose the method failed its check. With La, Al and Y, mean shifts from the blank were 0.165 V off, where predicting no shift gives 0.166, though the three came out in the measured order. From the stack with no layer, which wasn't the check's zero, they were 0.05 V off. The measured values were interpolated or scaled from other doses, and the other elements and quantities are unchecked at this one. No measured shift was compared for Bi. Measured with Sc alone, in other stacks: −0.05 V for a whole film of its oxide, with fixed charge taken out (Adachi et al., ECS Transactions 11(4), 157, 2007).", "limits": "There is no silicon channel, gate metal or fixed charge, and the layer was put at the interface by hand. The potentials have no explicit long-range electrostatics. PET-MAD's energies favour large dipoles more than r²SCAN's do, so it probably exaggerates differences between layers. The slab's free faces can set its gap. The melt's height is fixed by an assumed volume for each oxide, which the added thickness mostly repeats.", "note": "This is one small glass. Its step scatters from glass to glass by 0.6 to 1.2 V, depending on the layer, so only the mean of many is a prediction. A state's shares are as the DFT code divides it among the atoms, and another division would give other shares.", "zero_of_the_shifts": "The blank only adds HfO₂ to HfO₂, which should shift nothing, yet its vacuum step lies 0.21 ± 0.05 V from that of the stack with no layer, for an unknown cause. So the zero of these shifts is unsure by about that much, and those from the blank were mostly more negative than the measured ones.", "threshold_shift_of_all_cells_V": {"mean": -0.332, "standard_error": 0.062, "cells": 126, "mean_from_the_stack_with_no_layer": -0.119}, "r2SCAN": {"vacuum_step_hafnia_less_silica_eV": -1.127, "slab_gap_eV": 4.005, "highest_filled_state_shares": {"O": 0.96, "Si": 0.03, "Hf": 0.0, "Sc": 0.01, "Bi": 0.0}, "lowest_empty_state_shares": {"O": 0.42, "Si": 0.03, "Hf": 0.04, "Sc": 0.0, "Bi": 0.51}, "threshold_shift_V": 0.204, "largest_force_left_eV_per_angstrom": 1.202, "dopants": {"Bi": {"effective_coordination_number": 3.16, "oxygen_bond_angstrom": 2.167, "share_of_its_oxygens_on_Si": 0.43, "share_of_its_oxygens_on_Hf": 0.57}, "Sc": {"effective_coordination_number": 3.99, "oxygen_bond_angstrom": 2.031, "share_of_its_oxygens_on_Si": 0.62, "share_of_its_oxygens_on_Hf": 0.38}}, "Si_O_Si_bridges": 43, "oxygens_on_one_Si": 11, "O_O_bonds": 0}, "structure_from_the_learned_potentials": {"cell_angstrom": [10.5, 10.5, 28.0], "elements": "O O Si Si Si O O O Si O O Si O O Si O Si O Si Si O O O O O Si O Si O O O O Si O Si Si O O Si O O O O Si O O O O O O Si O O Si O O O O O O Si O Si O Si Si O O O Si Si O O O O O O O Hf O O Hf O Hf O Hf Hf O Hf O Hf Hf O O Hf O O O Hf O O O O O O Hf O O Hf O O Hf O O Hf O Hf O Hf O Hf Hf Hf O Hf O Hf O O O Hf O O O O O O O O O Hf O O Hf O O Sc O Bi Sc O O Bi O", "tags": "1110001110011001101110100001111000000010001001111010111100111110101110002211112111212211122112112221222112211121111121111221221112121211221111121111111111", "positions_angstrom": [[3.502, 9.973, 9.935], [2.034, 9.689, 13.288], [0.93, 6.15, 11.178], [5.177, 0.056, 6.84], [10.236, 8.836, 7.225], [8.065, 0.122, 8.539], [4.973, 3.361, 10.431], [1.046, 0.019, 10.392], [7.198, 7.071, 15.889], [1.141, 4.42, 7.619], [4.697, 5.555, 5.659], [4.043, 2.339, 11.32], [7.711, 2.92, 17.153], [2.021, 5.082, 5.254], [1.091, 3.98, 6.053], [1.623, 7.468, 11.834], [4.741, 9.812, 11.01], [6.965, 6.523, 6.802], [10.069, 9.846, 10.27], [4.798, 4.665, 9.46], [1.213, 6.241, 9.564], [5.476, 10.496, 8.403], [8.24, 6.858, 9.227], [4.266, 1.364, 6.44], [8.49, 2.088, 6.81], [3.159, 6.142, 5.785], [2.283, 10.496, 5.469], [6.72, 0.363, 9.4], [3.789, 3.09, 12.757], [2.719, 1.986, 10.424], [5.099, 5.871, 12.651], [9.384, 10.019, 6.43], [2.674, 8.983, 5.983], [4.204, 9.258, 6.56], [2.622, 1.268, 6.453], [8.585, 3.684, 6.466], [8.774, 4.814, 7.646], [2.877, 6.382, 7.372], [2.353, 0.599, 9.629], [6.706, 0.15, 6.233], [2.934, 7.616, 5.101], [1.292, 8.655, 6.814], [3.316, 1.622, 15.372], [8.154, 0.487, 6.961], [1.854, 2.555, 5.874], [9.419, 8.564, 11.071], [3.202, 4.657, 9.24], [5.786, 7.505, 15.152], [5.339, 6.045, 10.095], [9.471, 7.399, 7.033], [4.669, 8.461, 14.45], [7.084, 4.106, 5.875], [7.234, 7.139, 11.603], [8.153, 1.763, 11.297], [7.026, 1.796, 10.087], [4.695, 8.229, 11.441], [10.009, 3.853, 5.62], [5.543, 4.683, 8.023], [5.506, 9.543, 13.579], [9.786, 6.08, 11.303], [8.648, 7.14, 10.775], [7.744, 0.295, 15.321], [1.925, 8.068, 13.31], [2.164, 1.002, 8.012], [5.604, 6.838, 11.481], [2.068, 5.464, 8.435], [9.141, 0.516, 10.877], [4.639, 0.843, 11.712], [7.464, 5.481, 15.891], [8.352, 6.4, 7.665], [6.032, 5.204, 6.549], [10.206, 9.215, 8.806], [9.288, 3.323, 21.255], [1.782, 10.183, 20.636], [5.051, 9.181, 18.333], [9.992, 1.669, 19.189], [2.122, 3.196, 17.097], [2.33, 10.486, 17.4], [3.225, 8.584, 21.084], [9.043, 3.075, 11.404], [4.601, 1.455, 19.279], [1.824, 0.323, 14.887], [9.867, 8.667, 22.899], [5.687, 3.66, 19.785], [1.813, 1.588, 22.561], [2.994, 1.547, 20.898], [7.313, 1.055, 17.04], [4.861, 5.694, 20.025], [8.456, 4.757, 17.465], [4.042, 3.365, 21.05], [8.6, 1.404, 21.05], [0.648, 0.003, 18.96], [2.634, 8.257, 19.222], [6.724, 4.74, 21.795], [5.842, 10.484, 19.946], [10.156, 3.641, 17.046], [9.679, 7.017, 21.013], [7.126, 7.73, 22.826], [5.85, 6.604, 21.874], [0.769, 7.579, 14.312], [9.793, 10.158, 20.759], [1.418, 3.539, 20.761], [1.894, 8.635, 22.714], [6.798, 2.101, 20.436], [6.342, 9.826, 10.578], [0.539, 6.91, 22.474], [1.636, 6.799, 20.776], [10.487, 8.749, 18.329], [5.751, 7.282, 18.843], [2.146, 5.173, 18.754], [1.806, 5.014, 22.784], [3.576, 1.754, 17.517], [7.142, 7.397, 17.491], [1.75, 7.326, 16.954], [0.774, 3.658, 15.389], [4.55, 4.273, 15.228], [8.633, 5.227, 21.015], [0.295, 9.966, 15.768], [0.768, 3.411, 18.764], [8.441, 7.93, 15.271], [0.753, 6.819, 18.733], [2.936, 5.16, 21.075], [0.425, 3.372, 22.455], [4.35, 6.72, 17.429], [8.296, 8.526, 21.421], [9.809, 1.407, 22.742], [3.309, 8.616, 17.359], [10.006, 5.019, 19.328], [7.351, 4.714, 19.174], [7.292, 10.32, 21.418], [3.412, 4.994, 16.927], [9.829, 5.198, 22.796], [10.045, 4.348, 14.091], [5.31, 8.375, 20.637], [7.326, 7.024, 20.336], [2.057, 1.738, 19.112], [3.855, 6.75, 22.136], [4.221, 0.008, 21.322], [3.723, 9.306, 15.484], [5.406, 1.336, 16.676], [10.354, 8.011, 16.0], [7.449, 0.035, 18.727], [3.43, 7.491, 13.803], [0.601, 10.257, 22.348], [1.527, 4.855, 11.96], [7.454, 1.35, 12.702], [3.577, 5.061, 13.543], [9.881, 6.391, 17.217], [7.661, 9.866, 13.5], [0.08, 3.473, 12.508], [0.916, 2.025, 14.172], [2.197, 5.044, 15.198], [5.155, 2.33, 14.57], [4.545, 3.692, 18.012]]}, "structure_after_r2SCAN": {"cell_angstrom": [10.5, 10.5, 28.0], "elements": "O O Si Si Si O O O Si O O Si O O Si O Si O Si Si O O O O O Si O Si O O O O Si O Si Si O O Si O O O O Si O O O O O O Si O O Si O O O O O O Si O Si O Si Si O O O Si Si O O O O O O O Hf O O Hf O Hf O Hf Hf O Hf O Hf Hf O O Hf O O O Hf O O O O O O Hf O O Hf O O Hf O O Hf O Hf O Hf O Hf Hf Hf O Hf O Hf O O O Hf O O O O O O O O O Hf O O Hf O O Sc O Bi Sc O O Bi O", "tags": "1110001110011001101110100001111000000010001001111010111100111110101110002211112111212211122112112221222112211121111121111221221112121211221111121111111111", "positions_angstrom": [[3.49, 10.195, 10.161], [1.756, 10.135, 13.061], [0.889, 6.501, 11.024], [5.177, 0.056, 6.84], [10.236, 8.836, 7.225], [8.065, 0.122, 8.539], [4.991, 3.474, 10.428], [0.954, 0.176, 10.318], [6.895, 7.514, 15.585], [1.141, 4.42, 7.619], [4.697, 5.555, 5.659], [3.939, 2.562, 11.274], [7.272, 3.475, 16.851], [2.021, 5.082, 5.254], [1.091, 3.98, 6.053], [1.403, 7.927, 11.566], [4.72, 9.997, 11.294], [6.965, 6.523, 6.802], [9.985, 9.996, 10.195], [4.81, 4.74, 9.447], [1.174, 6.373, 9.438], [5.476, 10.496, 8.403], [8.189, 6.913, 9.204], [4.266, 1.364, 6.44], [8.49, 2.088, 6.81], [3.159, 6.142, 5.785], [2.283, 10.496, 5.469], [6.69, 0.432, 9.389], [3.577, 3.418, 12.635], [2.631, 2.175, 10.372], [4.926, 6.078, 12.59], [9.384, 10.019, 6.43], [2.674, 8.983, 5.983], [4.204, 9.258, 6.56], [2.622, 1.268, 6.453], [8.585, 3.684, 6.466], [8.774, 4.814, 7.646], [2.877, 6.382, 7.372], [2.331, 0.724, 9.663], [6.706, 0.15, 6.233], [2.934, 7.616, 5.101], [1.292, 8.655, 6.814], [3.043, 2.042, 15.154], [8.154, 0.487, 6.961], [1.854, 2.555, 5.874], [9.239, 8.757, 11.015], [3.194, 4.749, 9.311], [5.528, 8.046, 14.839], [5.41, 6.096, 10.036], [9.471, 7.399, 7.033], [4.335, 8.876, 14.127], [7.084, 4.106, 5.875], [7.177, 7.225, 11.603], [8.152, 2.04, 11.045], [7.009, 1.947, 9.862], [4.678, 8.296, 11.182], [10.009, 3.853, 5.62], [5.543, 4.683, 8.023], [5.068, 9.875, 13.045], [9.765, 6.271, 11.231], [8.548, 7.294, 10.736], [7.204, 0.74, 15.088], [1.631, 8.518, 13.065], [2.164, 1.002, 8.012], [5.546, 6.953, 11.397], [2.068, 5.464, 8.435], [9.085, 0.703, 10.809], [4.61, 1.175, 11.766], [7.177, 5.945, 15.5], [8.352, 6.4, 7.665], [6.032, 5.204, 6.549], [10.206, 9.215, 8.806], [8.845, 3.789, 20.992], [1.34, 10.65, 20.374], [4.717, 9.602, 18.048], [9.549, 2.148, 18.889], [1.69, 3.644, 16.821], [1.956, 10.944, 17.139], [2.782, 9.05, 20.822], [9.03, 3.361, 10.971], [4.14, 1.899, 19.061], [1.48, 0.86, 14.588], [9.424, 9.134, 22.637], [5.27, 4.122, 19.558], [1.37, 2.055, 22.298], [2.551, 2.014, 20.636], [6.977, 1.581, 16.83], [4.431, 6.177, 19.766], [8.017, 5.309, 17.204], [3.599, 3.832, 20.788], [8.157, 1.871, 20.788], [0.227, 0.491, 18.692], [2.258, 8.715, 18.954], [6.281, 5.206, 21.533], [5.41, 10.938, 19.684], [9.722, 4.181, 16.783], [9.236, 7.484, 20.751], [6.683, 8.197, 22.563], [5.407, 7.07, 21.612], [0.447, 8.045, 14.032], [9.35, 10.625, 20.497], [0.975, 4.006, 20.499], [1.451, 9.102, 22.452], [6.344, 2.569, 20.206], [6.32, 10.105, 10.733], [0.096, 7.376, 22.212], [1.194, 7.266, 20.513], [10.105, 9.23, 18.033], [5.348, 7.709, 18.571], [1.719, 5.645, 18.484], [1.363, 5.481, 22.521], [3.176, 2.232, 17.283], [6.793, 7.613, 17.228], [1.396, 7.823, 16.686], [0.358, 4.186, 15.138], [4.182, 4.707, 15.097], [8.19, 5.694, 20.753], [-0.05, 10.468, 15.442], [0.322, 3.886, 18.489], [8.127, 8.44, 15.085], [0.357, 7.286, 18.472], [2.494, 5.626, 20.813], [-0.018, 3.838, 22.193], [3.969, 7.186, 17.132], [7.853, 8.993, 21.158], [9.366, 1.873, 22.48], [2.951, 9.106, 17.084], [9.577, 5.512, 19.072], [6.921, 5.163, 18.933], [6.85, 10.787, 21.156], [3.001, 5.454, 16.679], [9.386, 5.664, 22.533], [9.668, 4.845, 13.788], [4.867, 8.842, 20.375], [6.89, 7.498, 20.072], [1.609, 2.208, 18.848], [3.412, 7.217, 21.874], [3.778, 0.474, 21.06], [3.474, 9.723, 15.21], [5.063, 1.8, 16.575], [10.059, 8.513, 15.746], [7.047, 0.548, 18.518], [3.12, 7.881, 13.531], [0.158, 10.723, 22.086], [1.518, 5.298, 11.904], [7.513, 1.814, 12.525], [3.263, 5.41, 13.318], [9.539, 6.875, 16.934], [7.446, 10.344, 13.263], [-0.191, 4.062, 12.214], [0.611, 2.566, 13.919], [1.819, 5.519, 14.962], [4.909, 2.826, 14.434], [4.094, 4.155, 17.817]]}, "run_times": ["melt and quench of 2 cells with the learned potential PET-MAD, 64 runs (154 atoms): 2,175 to 4,203 s each on 4 vCPUs (AMD EPYC, Intel Xeon).", "r²SCAN relaxation, 128 runs (154 atoms): 75 to 1,168 s each on 16 vCPUs (AMD EPYC, Intel Xeon).", "HSE06 single point, 4 runs (154 atoms): 345 to 671 s each on 16 vCPUs (AMD EPYC, Intel Xeon)."]}